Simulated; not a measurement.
{"formula": "KLiSO4", "space_group": "P31c", "property": "infrared spectrum", "method": {"name": "r²SCAN, from the harmonic vibrations at Γ and the Born charges", "program": "dft", "known_error": "In our tests of r²SCAN on 200 measured infrared and Raman lines of 41 crystals, half of the frequencies were within 1.6% and nine in ten within 7%, soft ones worst, but no intensity was compared with a measurement."}, "notes": ["By symmetry, the optical modes are 6A1 + 13E, seen in both Raman and infrared spectra; and 7A2, seen in neither.", "Only a few kinds of bond are examined in naming a mode's motion, so it may also stretch others.", "The lines are at their harmonic, transverse frequencies. Stability away from Γ wasn't calculated. Intensities are areas, averaged over directions and for a mole of the formula as it's written. A relative one has the largest as 100, and is null where symmetry forbids the line. Brackets give the direction of the field that is absorbed. Only the main shares of the kinetic energy are given.", "The remaining notes are on the crystal's structure and ground state.", "The gap in r²SCAN is typically 20 to 30% too narrow, by our tests."], "structure": {"cell": {"a": 5.11, "c": 8.706}, "sites": [["K", "2a", 0, 0, 0], ["Li", "2b", "1/3", "2/3", 0.1872], ["S", "2b", "1/3", "2/3", 0.7984], ["O", "2b", "1/3", "2/3", 0.9685], ["O", "6c", 0.0575, 0.3945, 0.7432]], "relaxed_in": "r²SCAN", "starting_structure": "a calculated one from the Materials Project"}, "values": {"infrared_active_lines": 19, "strongest_line_cm-1": 1115, "its_intensity_km_per_mol": 1416, "total_intensity_km_per_mol": 3395, "highest_polar_longitudinal_frequency_cm-1": 1202, "lines": [{"frequency_cm-1": 40, "symmetry": "E (⊥ c)", "relative_intensity": 0, "raman_active": true, "kinetic_energy": "O 97%", "motion": "turns SO₄ groups"}, {"frequency_cm-1": 68, "symmetry": "E (⊥ c)", "relative_intensity": 0, "raman_active": true, "kinetic_energy": "O 76%, S 20%", "motion": "shifts SO₄ groups"}, {"frequency_cm-1": 107, "symmetry": "E (⊥ c)", "relative_intensity": 0, "raman_active": true, "kinetic_energy": "K 90%"}, {"frequency_cm-1": 129, "symmetry": "E (⊥ c)", "relative_intensity": 8, "raman_active": true, "kinetic_energy": "K 68%, O 22%"}, {"frequency_cm-1": 132, "symmetry": "A1 (∥ c)", "relative_intensity": 4, "raman_active": true, "kinetic_energy": "K 72%, O 18%"}, {"frequency_cm-1": 134, "symmetry": "E (⊥ c)", "relative_intensity": 0, "raman_active": true, "kinetic_energy": "O 78%", "motion": "turns SO₄ groups"}, {"frequency_cm-1": 145, "symmetry": "A2", "relative_intensity": null, "raman_active": false, "kinetic_energy": "K 85%"}, {"frequency_cm-1": 169, "symmetry": "A2", "relative_intensity": null, "raman_active": false, "kinetic_energy": "O 62%, S 27%", "motion": "shifts SO₄ groups"}, {"frequency_cm-1": 217, "symmetry": "A1 (∥ c)", "relative_intensity": 0, "raman_active": true, "kinetic_energy": "O 98%", "motion": "turns SO₄ groups"}, {"frequency_cm-1": 224, "symmetry": "A2", "relative_intensity": null, "raman_active": false, "kinetic_energy": "O 91%", "motion": "turns SO₄ groups"}, {"frequency_cm-1": 403, "symmetry": "A1 (∥ c)", "relative_intensity": 19, "raman_active": true, "kinetic_energy": "Li 87%"}, {"frequency_cm-1": 409, "symmetry": "E (⊥ c)", "relative_intensity": 3, "raman_active": true, "kinetic_energy": "Li 53%, O 46%"}, {"frequency_cm-1": 415, "symmetry": "E (⊥ c)", "relative_intensity": 17, "raman_active": true, "kinetic_energy": "Li 56%, O 43%"}, {"frequency_cm-1": 423, "symmetry": "A2", "relative_intensity": null, "raman_active": false, "kinetic_energy": "Li 92%"}, {"frequency_cm-1": 471, "symmetry": "E (⊥ c)", "relative_intensity": 7, "raman_active": true, "kinetic_energy": "O 62%, Li 36%", "motion": "bends SO₄ groups"}, {"frequency_cm-1": 474, "symmetry": "E (⊥ c)", "relative_intensity": 6, "raman_active": true, "kinetic_energy": "O 66%, Li 32%", "motion": "bends SO₄ groups"}, {"frequency_cm-1": 617, "symmetry": "A1 (∥ c)", "relative_intensity": 1, "raman_active": true, "kinetic_energy": "O 69%, S 26%", "motion": "bends SO₄ groups"}, {"frequency_cm-1": 626, "symmetry": "E (⊥ c)", "relative_intensity": 10, "raman_active": true, "kinetic_energy": "O 72%, S 23%", "motion": "bends SO₄ groups"}, {"frequency_cm-1": 629, "symmetry": "E (⊥ c)", "relative_intensity": 0, "raman_active": true, "kinetic_energy": "O 71%, S 23%", "motion": "bends SO₄ groups"}, {"frequency_cm-1": 629, "symmetry": "A2", "relative_intensity": null, "raman_active": false, "kinetic_energy": "O 74%, S 20%", "motion": "bends SO₄ groups"}, {"frequency_cm-1": 1008, "symmetry": "A1 (∥ c)", "relative_intensity": 0, "raman_active": true, "kinetic_energy": "O 99%", "motion": "stretches S–O symmetrically"}, {"frequency_cm-1": 1009, "symmetry": "A2", "relative_intensity": null, "raman_active": false, "kinetic_energy": "O 99%", "motion": "stretches S–O symmetrically"}, {"frequency_cm-1": 1115, "symmetry": "E (⊥ c)", "relative_intensity": 100, "raman_active": true, "kinetic_energy": "O 56%, S 44%", "motion": "stretches S–O antisymmetrically"}, {"frequency_cm-1": 1116, "symmetry": "A1 (∥ c)", "relative_intensity": 56, "raman_active": true, "kinetic_energy": "O 57%, S 43%", "motion": "stretches S–O antisymmetrically"}, {"frequency_cm-1": 1116, "symmetry": "E (⊥ c)", "relative_intensity": 7, "raman_active": true, "kinetic_energy": "O 56%, S 44%", "motion": "stretches S–O antisymmetrically"}, {"frequency_cm-1": 1200, "symmetry": "A2", "relative_intensity": null, "raman_active": false, "kinetic_energy": "O 57%, S 43%", "motion": "stretches S–O antisymmetrically"}]}, "ground_state": {"method": "r²SCAN", "program": "dft", "energy_above_hull_meV_per_atom": 0, "magnetic_order": "none"}, "notes_on_the_results": {"notes": ["The Born charges, as means over directions and each element's atoms, are 1.19 for K, 1.10 for Li, 3.37 for S and −1.42 for O. A line's dipole needn't follow from the mean Born charges, since their principal values run from −2.36 to −0.95 for O."]}, "run_times": {"this_property": ["r²SCAN DFPT Γ-point phonons, permittivity and Born charges with their ground state (14 atoms, 48 k-points, further k-points of its own for the field's response): 17 s on 16 vCPUs (AMD EPYC)."]}}